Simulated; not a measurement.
{"formula": "Ca3LaBi3", "space_group": "P2_13", "property": "orbital make-up of the electronic states", "method": {"name": "r²SCAN+rVV10, with Löwdin's projections of the states", "program": "our DFT code", "known_error": "In our tests on 61 crystals, our DFT code and VASP agreed within 0.05 eV on a centre and 1 point on a share nine times in ten, but another choice of orbitals often changes a share by 10 to 60% of itself, and typically moves a centre by 0.1 eV, or by 0.3 for an early metal's d and 0.7 for a metal's p."}, "notes": ["Our DFT code projects the states on free atoms' orbitals, made orthogonal by Löwdin's method, and our own script averages over energy, so counts and shares are approximate.", "A shell's centre is the mean energy of the middle 80% of its filled states, over all its element's atoms, and its marks are the means around their 10% and 90% points. Its count includes its share of the bonds, so a formally empty shell has one too.", "Energies are from the valence-band top, and states are counted down to −12 eV, or −17 for La 5d, Bi 6s and Bi 6p. A shell may have gaps between its marks, so its centre is a mean and needn't be a level. Weight in a distant band can pull a mark far out, and the centre too.", "The shares of the highest filled and the lowest empty state are means over any states that are degenerate with them. Those within 0.3 eV can differ, since a flatter band nearby can outweigh that state.", "The rest of the states lies in shells that aren't named, such as most elements' outer s, or in no orbital, as between the atoms. Most metals' empty p shells aren't projected on, so their neighbours' counts and shares take in part of that weight.", "The empty d shell of Ca is projected on for the shares, and not for the counts.", "The d shells of Ca and La are wide enough to take in part of the neighbours' states, so their weight in the filled states can be too high.", "The f shell of La is empty in the free atom, so its count is mixed in from other states, and its weight in the filled states depends much on the projection.", "r²SCAN puts the empty f levels of La too low, so their share of the lowest empty states can be too high.", "These states are calculated without spin–orbit coupling, which would split Bi 6p, and could mix or swap the make-up of the band edges.", "The remaining notes are on the crystal's structure and ground state.", "The ground state's band edges weren't searched for again with spin–orbit coupling, so its gap with that may be too wide. The ground state's two gaps alone don't show whether spin–orbit coupling has inverted the bands.", "Without spin–orbit coupling, the gap in r²SCAN+rVV10 of a compound of Pb, Bi or Po can be far wider than the real one, as it is in PbTe and Bi₂Te₃.", "With spin–orbit coupling a gap in r²SCAN+rVV10 is usually too narrow, unless the bands are inverted, so it needn't be nearer the real one than the gap without."], "structure": {"cell": {"a": 9.691}, "sites": [["Ca", "4a", 0.0712, 0.0712, 0.0712], ["Ca", "4a", 0.5744, 0.5744, 0.5744], ["Ca", "4a", 0.8209, 0.8209, 0.8209], ["La", "4a", 0.3189, 0.3189, 0.3189], ["Bi", "12b", 0.0025, 0.7496, 0.123]], "relaxed_in": "r²SCAN+rVV10", "starting_structure": "a guess, made by putting other elements into another crystal's structure, and relaxing or resizing it with learned potentials"}, "values": {"filled_shells": {"La 5d": {"electrons_per_atom": 2.1, "centre_eV": null, "lower_mark_eV": null, "upper_mark_eV": -0.9}, "La 4f": {"electrons_per_atom": 0.2, "centre_eV": -1.15, "lower_mark_eV": -3.1, "upper_mark_eV": -0.4}, "Bi 6s": {"electrons_per_atom": 1.7, "centre_eV": -10.32, "lower_mark_eV": -10.6, "upper_mark_eV": -9.7}, "Bi 6p": {"electrons_per_atom": 4.5, "centre_eV": -1.79, "lower_mark_eV": -3.1, "upper_mark_eV": -0.7}}, "shares_within_0.3_eV_of_the_valence_band_top_percent": {"Bi 6p": 72, "Ca 3d": 11, "La 5d": 8, "La 4f": 6, "the rest": 3}, "shares_within_0.3_eV_of_the_conduction_band_bottom_percent": {"La 5d": 48, "Ca 3d": 34, "Bi 6p": 4, "La 4f": 3, "Bi 6s": 1, "the rest": 10}, "shares_of_the_highest_filled_state_percent": {"Bi 6p": 80, "La 4f": 9, "Ca 3d": 4, "La 5d": 4, "the rest": 3}, "shares_of_the_lowest_empty_state_percent": {"La 5d": 54, "Ca 3d": 33, "Bi 6p": 2, "La 4f": 2, "Bi 6s": 1, "the rest": 8}}, "ground_state": {"method": "r²SCAN+rVV10", "program": "our DFT code", "energy_above_hull_meV_per_atom": 0, "magnetic_order": "none"}, "notes_on_the_results": {"notes": ["Part of La 5d lies far down, among the s bands, which pull its lower mark down to −7.4 eV, and can pull its centre too, which comes out at −2.15 eV, so neither is given as a value."]}, "run_times": {"this_property": ["Our DFT code, r²SCAN+rVV10 single point with density of states, 2 runs (28 atoms, 3×3×3 k-mesh, 6×6×6 k-mesh for the density of states): 2.0 to 2.2 min each on 16 vCPUs (AMD EPYC).", "Of these, the runs added for the analysis of the shells (methods run: r²SCAN+rVV10) used 33 vCPU-minutes.", "Of these, the runs added for the analysis of the band edges (methods run: r²SCAN+rVV10) used 35 vCPU-minutes.", "A calculation may also rest on runs that weren't added for it."]}}